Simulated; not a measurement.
{"formula": "BaTiO3", "space_group": "P6_3/mmc", "property": "band gap", "method": {"name": "HSE06, without phonons or spin–orbit coupling, but for the values that name the coupling", "program": "dft", "known_error": "In our tests on 25 oxides of early transition metals to which it gave 2 to 4 eV, HSE06 missed the measured gap, mostly an edge of absorption, by 0.4 eV on average, and was usually too wide."}, "notes": ["The remaining notes are on the crystal's structure and ground state.", "The crystal lies 8 meV per atom above another structure of this formula, a measured one (COD 9016624) in space group R3m.", "A real form can lie above another if it is made at high pressure or temperature. DFT can also misrank two forms, as r²SCAN puts rutile above anatase, and hcp Co above bcc."], "structure": {"cell": {"a": 5.727, "c": 13.954}, "sites": [["Ba", "2b", 0, 0, 0.25], ["Ba", "4f", "1/3", "2/3", 0.097], ["Ti", "2a", 0, 0, 0], ["Ti", "4f", "1/3", "2/3", 0.6537], ["O", "6h", 0.5179, 0.0358, 0.25], ["O", "12k", 0.1652, 0.3304, 0.5806]], "relaxed_in": "r²SCAN", "starting_structure": "a measured one from the Crystallography Open Database"}, "values": {"band_gap_eV": 3.32, "gap_type": "direct", "valence_top_at": "Γ", "conduction_bottom_at": "Γ", "least_direct_gap_eV": 3.32, "band_gap_with_spin_orbit_eV": 3.32}, "measured": ["Measured on BaTiO3 (P4mm): band gap 3.25 eV.", "Measured on BaTiO3 (P4mm): band gap 3.15 eV.", "Measured on BaTiO3 (tetragonal, P4mm): band gap 3.3 eV.", "Measured on BaTiO3 (tetragonal, P4mm): smallest direct gap 3.05 eV (single crystal, 298 K, from k^2 extrapolation, optical absorption edge).", "Measured on BaTiO3 (tetragonal, P4mm): smallest direct gap 3.13 eV (single crystal, 298 K, from k^2 extrapolation, optical absorption edge).", "Measured on BaTiO3 (P4mm): smallest direct gap 3.05 eV (298 K, optical absorption)."], "ground_state": {"method": "r²SCAN", "program": "dft", "energy_above_hull_meV_per_atom": 8, "band_gap_eV": 2.24, "magnetic_order": "none"}, "notes_on_the_results": {"notes": ["Spin–orbit coupling doesn't change the gap in r²SCAN on this structure, and so is taken not to change HSE06's."]}, "run_times": {"this_property": ["HSE06 single point (30 atoms, 32 k-points): 21 s on 16 vCPUs (AMD EPYC).", "r²SCAN+SOC single point with band energies (30 atoms, 32 k-points, with a search for the band edges over many further k-points): 18 s on 16 vCPUs (AMD EPYC).", "Together these used 10 vCPU-minutes.", "Of these, the runs added for a study of the band edges with spin–orbit coupling (methods run: r²SCAN+SOC) used 4.8 vCPU-minutes.", "A calculation may also rest on runs that weren't added for it."]}}